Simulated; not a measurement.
{"formula": "Eu2Be2SiO7", "space_group": "P-42_1m", "property": "electric field gradients and quadrupole couplings", "method": {"name": "r²SCAN", "program": "dft", "known_error": "In our tests on 74 crystals, none a known magnet or with a U, 83 quadrupole couplings lay typically 10% from the measured ones, but small ones can be far off, and in four salts with nearly degenerate d orbitals Fe's Mössbauer splittings were mostly 1.6 to 3 times too large."}, "notes": ["The gradients are for atoms at rest. Vzz is the tensor's principal value of largest size. A coupling is the size of eQVzz/h, for the isotope's tabulated quadrupole moment Q (Stone, IAEA, INDC(NDS)-0833, 2021). A site's number counts its element's sites in the structure's order.", "Spin–orbit coupling is left out, which can move the gradients at and beside Eu. In our tests it moved some heavy elements' by next to nothing, and Bi's in Bi₂Se₃ by over half.", "The gradients are those of the magnetic state, whose order, uneven filling of the orbitals or slight distortion can give a site a gradient or an asymmetry that the structure's symmetry forbids. Where it makes a site's atoms differ, the largest is given. An NQR line leaves out the hyperfine field of that order, which would split it.", "The remaining notes are on the crystal's structure and ground state.", "r²SCAN puts Eu's filled 4f levels too high, which narrows the gap of a compound of divalent Eu or closes it, and its volume can be 5% too small. It also binds trivalent Eu too weakly, by about 0.6 eV for each Eu atom beyond its usual error, in our test against measurement.", "Beside the open 4f shell of trivalent Ce, Eu or Yb, the gap in r²SCAN usually opens at the 4f levels, and was 4 to 8 times too narrow in our tests on five oxides.", "r²SCAN can choose the wrong magnetic order, or give one to a crystal that really has none."], "caution": "The crystal's structure or ground state is in some doubt; see the notes after the results.", "structure": {"cell": {"a": 7.378, "c": 4.833}, "sites": [["Eu", "4e", 0.1604, 0.6604, 0.4941], ["Be", "4e", 0.3639, 0.8639, 0.0396], ["Si", "2a", 0, 0, 0], ["O", "2c", 0, 0.5, 0.8267], ["O", "4e", 0.3587, 0.8587, 0.711], ["O", "8f", 0.0802, 0.1631, 0.8073]], "relaxed_in": "r²SCAN", "starting_structure": "a calculated one from the Alexandria database"}, "values": {"sites": {"Eu": {"Vzz_1e21_V_per_m2": null}, "Be": {"Vzz_1e21_V_per_m2": -0.41, "asymmetry": 0.65, "isotope": "9Be", "quadrupole_coupling_size_MHz": 0.53, "highest_NQR_line_MHz": 0.283}, "Si": {"Vzz_1e21_V_per_m2": 0.75, "asymmetry": 0.0}, "O1": {"Vzz_1e21_V_per_m2": -0.94, "asymmetry": 0.72, "Vzz_axis": "at right angles to c", "isotope": "17O", "quadrupole_coupling_size_MHz": 0.583, "highest_NQR_line_MHz": 0.162}, "O2": {"Vzz_1e21_V_per_m2": -1.76, "asymmetry": 0.0, "Vzz_axis": "at 52° to its shortest bond (to Be)", "isotope": "17O", "quadrupole_coupling_size_MHz": 1.09, "highest_NQR_line_MHz": 0.327}, "O3": {"Vzz_1e21_V_per_m2": 4.3, "asymmetry": 0.34, "Vzz_axis": "towards a neighbouring Si", "isotope": "17O", "quadrupole_coupling_size_MHz": 2.66, "highest_NQR_line_MHz": 0.78}}}, "ground_state": {"method": "r²SCAN", "program": "dft", "energy_above_hull_meV_per_atom": 0, "magnetic_order": "ferromagnetic", "kind_of_order_is_decided_in_this_method": false}, "notes_on_the_results": {"notes": ["In 10²¹ V/m², Vzz comes out as −23.9 (asymmetry 0.25) at Eu. That isn't given as a value, since the f shell isn't half full, and this calculation can't be relied on for which of its orbitals are filled.", "By Löwdin's projections, O1's p orbital along the axis of Vzz holds 1.69 electrons, and the two across it 1.66 each on average; O2's p orbital along the axis of Vzz holds 1.68 electrons, and the two across it 1.65 each on average; O3's p orbital along the axis of Vzz holds 1.61 electrons, and the two across it 1.73 each on average. These counts move charge from anions to cations, so they compare only between sites with like neighbours, and to about 0.03 electron. In our tests an imbalance of under 0.2 electron followed the gradient poorly.", "The remaining notes are on the crystal's structure and ground state.", "Its Eu has a moment of about 6 μB, which marks it as trivalent, or nearly so. The real trivalent ion has no moment in its ground state, since its orbital moment, which is left out here, cancels its spin. r²SCAN also puts its one empty majority-spin 4f level at or just above the Fermi level, which closes any real gap or makes it far too narrow.", "The magnetic order is undecided, since the lowest states are too close to rank with confidence.", "The gap depends on the order: in r²SCAN and on the same k-points, another state, with a net moment of 6.0 μB per formula unit, has a gap that is 0.30 eV wider."]}, "run_times": {"this_property": ["r²SCAN single point with electric field gradients (24 atoms, 144 k-points, spin-polarised): 44 s on 16 vCPUs (Intel Xeon).", "r²SCAN single point (24 atoms, 144 k-points, spin-polarised): 34 s on 16 vCPUs (AMD EPYC).", "Together these used 21 vCPU-minutes."]}}